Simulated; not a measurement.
{"formula": "Cs3Ba2UTe6", "space_group": "C2/m", "property": "magnetic ground state among collinear orders", "method": {"name": "r²SCAN+rVV10", "program": "dft", "known_error": "On compounds of Ce, Yb and the actinides in our tests, it told rightly whether a magnet has a net moment or is an antiferromagnet in 29 of 41, and gave moments to 30 of 43 that have no magnetic order. Its competing phases and elements may have used any of our builds. Put on one zero, their energies agreed within 0.13 meV per atom in nine of ten, but about one magnetic run in fifty ended in another state."}, "notes": ["The moments are spins alone, and a site's is that within a sphere whose radius is about 0.4 of its atom's shortest bond.", "A label such as Te1 counts that element's sites, in the structure's order.", "The values with spin–orbit coupling rest on a further run, with no atom moved and the spins started along c. All the others leave it out. A small change in an actinide's spin doesn't show that the coupling matters little.", "A partly filled 5f shell has several states in r²SCAN, and a calculation can end in one that is up to 0.1 eV per atom above the lowest, with another gap and another ranking of the magnetic orders.", "The moments on uranium are the spins alone, without the orbital moment, which opposes the spin and is usually as large or larger. The real moments on uranium, and their order, may be quite different, or they may vanish.", "With moments on an open 5f shell, the gap in r²SCAN+rVV10 was typically one to two thirds of HSE06's in our tests, both without spin–orbit coupling, which may narrow them."], "caution": "Some of these results are doubtful; see the notes after them.", "structure": {"cell": {"a": 8.462, "b": 14.577, "c": 9.179, "beta": 107.77}, "sites": [["Cs", "2a", 0, 0, 0], ["Cs", "4g", 0, 0.3212, 0], ["Ba", "4h", 0, 0.165, 0.5], ["U", "2d", 0, 0.5, 0.5], ["Te", "4i", 0.278, 0, 0.7046], ["Te", "8j", 0.2126, 0.353, 0.6986]], "relaxed_in": "r²SCAN+rVV10", "starting_structure": "a calculated one from the Alexandria database"}, "values": {"magnetic_order": "antiferromagnetic", "kind_of_order_is_decided_in_this_method": true, "net_moment_μB_per_formula_unit": 0.0, "site_moments_μB": {"U": [1.69, -1.69], "Te1": [0.07, -0.07], "Te2": [0.07, -0.07]}, "with_spin_orbit": {"sizes_of_spin_moments_μB": {"U": 1.51}}, "without_it_on_the_same_k_points": {"sizes_of_spin_moments_μB": {"U": 1.69}}, "list_of_orders": [{"order": "the ground state's order (spins opposed in all of the U–U pairs at 8.43 Å and none at 9.18 Å)", "energy_meV_per_magnetic_atom": -4.9}, {"order": "spins opposed in half of the U–U pairs at 8.43 Å and none at 9.18 Å", "energy_meV_per_magnetic_atom": -4.7}, {"order": "spins opposed in half of the U–U pairs at 8.43 Å and all at 9.18 Å", "energy_meV_per_magnetic_atom": -4.3}, {"order": "spins opposed in all of the U–U pairs at 8.43 Å and all at 9.18 Å", "energy_meV_per_magnetic_atom": -4.1}, {"order": "parallel spins", "energy_meV_per_magnetic_atom": 0}]}, "ground_state": {"method": "r²SCAN+rVV10", "program": "dft", "energy_above_hull_meV_per_atom": 11}, "notes_on_the_results": {"notes": ["By their coarse meshes of k-points, the list's energies can be several meV off.", "Spins are opposed in all of the U–U pairs at 8.43 Å and in none at 8.46 Å. The spins form alternating (010) layers, 7.3 Å apart. With its spins parallel, the net moment is 1.00 μB per formula unit, which counts the spin outside the spheres too.", "This is the lowest state found from seven collinear starts. The list's distances and energies, per U, are from rougher runs with fewer k-points, on the structure relaxed from parallel spins. With the full k-points, and relaxed only where that promised a gain, this state lies 4.0 meV per U below parallel spins. Relaxing this order promised next to no gain, so its structure is the one to which the parallel start relaxed. The list leaves out further states, from −1.7 up."]}}